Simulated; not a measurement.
{"formula": "GaTi4S8", "space_group": "F-43m", "property": "surface energy and work function", "of": {"face": "(1 1 0)", "termination": "S (out of TiS), with half a plane of S at 0.12 Å, Ti (out of TiS) at 0.28 Å, GaTi2S4 at 1.87 Å, TiS at 3.50 Å, 2 S at 3.64 Å, TiS at 3.78 Å and GaTi2S4 at 5.41 Å beneath it as cut"}, "method": {"name": "r²SCAN on a slab", "program": "dft", "known_error": "In our r²SCAN tests on four faces of Fe and Ni, work functions were 0.25 to 1.0 eV too low, and Fe's mean surface energy matched measurement; other magnets' are untested."}, "notes": ["The slab was started in the crystal's magnetic order, and no other was tried at the face.", "The surface stress is rough: in our test on one face of a metal, it went from 0.8 to 1.9 N/m with the mesh and the thickness.", "The moments are sizes, for each element's outermost atoms, however deep those lie. Each is within a sphere whose radius is about 0.4 of its atom's shortest bond, so a change in that bond at the face changes the value by that alone.", "The cut isn't flat, but goes round some atoms.", "The cut breaks 11.3 Ti–S (2.56 Å) bonds per nm², for the two new faces together.", "The slab is bare and stoichiometric. A learned potential (PET-OMat) chose its cut and starting positions, from which r²SCAN relaxed it. A reconstruction may have been missed, and no other thickness was tried.", "The remaining notes are on the crystal's structure and ground state.", "Without a U, r²SCAN can turn an insulating sulfide or selenide with moments into a metal, as r²SCAN did GaV₄S₈ in our tests, though most such metals had no gap in HSE06 either.", "r²SCAN can give a metal moments that are too large, or that the real one lacks, and can choose the wrong order."], "values": {"surface_energy_J_per_m2": 0.59, "work_function_eV": 5.04, "tensile_surface_stress_averaged_over_directions_N_per_m": 0.3, "outer_atoms_move_out_from_slab_middle_A": {"S": 0.02}, "moment_within_spheres_of_topmost_atoms_μB": {"Ti": 0.34}, "their_moment_within_spheres_in_the_crystal_μB": {"Ti": 0.47}}, "structure": {"cell": {"a": 9.999}, "sites": [["Ga", "4a", 0, 0, 0], ["Ti", "16e", 0.3874, 0.3874, 0.3874], ["S", "16e", 0.1324, 0.1324, 0.1324], ["S", "16e", 0.6241, 0.6241, 0.6241]], "relaxed_in": "r²SCAN", "starting_structure": "a calculated one from the Materials Project", "slab": {"atoms": 52, "thickness_A": 14.1, "surface_cell": {"a": 7.07, "b": 10.0, "gamma": 90.0}}}, "ground_state": {"method": "r²SCAN", "program": "dft", "energy_above_hull_meV_per_atom": 0, "magnetic_order": "antiferromagnetic"}, "run_times": {"this_property": ["The learned potential PET-OMat, first guess at the structure, which DFT may not use (26 atoms): 11 s on 4 vCPUs (AMD EPYC).", "The learned potential PET-OMat, screening and relaxations of candidate slabs, 4 runs: from 84 s (at most 96 atoms, 1 face) to 5.6 min (at most 166 atoms, 2 faces) on 16 vCPUs, summing to 11 min.", "r²SCAN relaxation in a fixed cell, 3 runs (52 atoms, spin-polarised, cell with vacuum): from 2.1 min (18 k-points, 5 steps) to 5.0 min (24 k-points, 6 steps) on 16 vCPUs (AMD EPYC), summing to 11 min.", "r²SCAN single point, 6 runs (spin-polarised): from 57 s (26 atoms, 448 k-points) to 3.2 min (52 atoms, 48 k-points, cell with vacuum) on 16 vCPUs (AMD EPYC), summing to 13 min.", "Together these used 9.2 vCPU-hours.", "These runs were for 3 cuts of its faces together."]}}